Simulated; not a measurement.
{"formula": "Cs3U2NpSe9", "space_group": "P-3m1", "property": "orbital make-up of the electronic states", "method": {"name": "r²SCAN+rVV10, with Löwdin's projections of the states", "program": "our DFT code", "known_error": "In our tests on 61 crystals, our DFT code and VASP agreed within 0.05 eV on a centre and 1 point on a share nine times in ten, but another choice of orbitals often changes a share by 10 to 60% of itself, and typically moves a centre by 0.1 eV, or by 0.3 for an early metal's d and 0.7 for a metal's p."}, "notes": ["Our DFT code projects the states on free atoms' orbitals, made orthogonal by Löwdin's method, and our own script averages over energy, so counts and shares are approximate.", "A shell's centre is the mean energy of the middle 80% of its filled states, over all its element's atoms, and its marks are the means around their 10% and 90% points. Its count includes its share of the bonds, so a formally empty shell has one too.", "Energies are from the Fermi level, and states are counted down to −12 eV, or −17 for Cs 5p, U 6d, Np 6d and Se 4p. A shell may have gaps between its marks, so its centre is a mean and needn't be a level. Weight in a distant band can pull a mark far out, and the centre too.", "In reality the 5f states of U and Np are much changed by spin–orbit coupling and by correlation, which are left out, so their figures are only a rough guide.", "Densities of states are of both spins, and are converged to about 5%, except beside narrow peaks and in dips. Those at the Fermi level are averaged over about 0.1 eV, so beside a steep edge they take in its tail.", "The empty d shell of Cs isn't projected on, though those of Ca, Sr and Ba are. So the other atoms' figures take in part of that weight, and can read up to about a fifth higher than they would beside one of those three.", "The rest of the states lies in shells that aren't named, such as most elements' outer s, or in no orbital, as between the atoms. Most metals' empty p shells aren't projected on, so their neighbours' counts and shares take in part of that weight.", "The d shells of U and Np are wide enough to take in part of the neighbours' states, so their weight in the filled states and at the Fermi level can be too high.", "These states are calculated without spin–orbit coupling, which would split Cs 5p and Se 4p.", "The remaining notes are on the crystal's structure and ground state.", "A partly filled 5f shell has several states in r²SCAN, and a calculation can end in one that is up to 0.1 eV per atom above the lowest, with another gap and another ranking of the magnetic orders.", "The ground state's moments on uranium and neptunium are the spins alone, without the orbital moments that spin–orbit coupling brings. The real moments on uranium and neptunium, and their order, may be quite different, or they may vanish.", "r²SCAN puts the filled 5f levels of uranium and neptunium too high and the empty ones too low, which can close a gap, and then makes its magnetic order unreliable.", "r²SCAN+rVV10 can give a metal moments that are too large, or that the real one lacks, and can choose the wrong order."], "caution": "The crystal's structure or ground state is in some doubt; see the notes after the results.", "structure": {"cell": {"a": 7.739, "c": 9.485}, "sites": [["Cs", "1a", 0, 0, 0], ["Cs", "2d", "1/3", "2/3", 0.3341], ["U", "2d", "1/3", "2/3", 0.8328], ["Np", "1b", 0, 0, 0.5], ["Se", "3e", 0.5, 0, 0], ["Se", "6i", 0.1681, 0.8319, 0.6694]], "relaxed_in": "r²SCAN+rVV10", "starting_structure": "a calculated one from the Alexandria database"}, "values": {"filled_shells": {"Cs 5p": {"electrons_per_atom": 6.0, "centre_eV": -7.63, "lower_mark_eV": -7.7, "upper_mark_eV": -7.5}, "U 6d": {"electrons_per_atom": 2.7, "centre_eV": null, "lower_mark_eV": null, "upper_mark_eV": -1.7}, "U 5f": {"electrons_per_atom": 2.9, "centre_eV": -0.91, "lower_mark_eV": -2.0, "upper_mark_eV": -0.3}, "Np 6d": {"electrons_per_atom": 2.5, "centre_eV": null, "lower_mark_eV": null, "upper_mark_eV": -1.6}, "Np 5f": {"electrons_per_atom": 4.0, "centre_eV": -1.05, "lower_mark_eV": -1.9, "upper_mark_eV": -0.3}, "Se 4p": {"electrons_per_atom": 4.4, "centre_eV": -1.83, "lower_mark_eV": -3.2, "upper_mark_eV": -0.6}}, "states_at_the_fermi_level_per_eV_per_atom": 0.33, "mean_states_per_eV_per_atom_in_ranges_from_the_fermi_level": {"−1.5 to 0 eV": 1.04, "−0.3 to 0 eV": 0.74, "0 to 0.3 eV": 0.22, "0 to 1.5 eV": 0.53}, "shares_at_the_fermi_level_percent": {"Se 4p": 79, "Np 5f": 12, "U 5f": 7, "the rest": 1}, "states_at_the_fermi_level_per_eV_per_atom_of_its_element": {"U 6d": 0.007, "U 5f": 0.18, "Np 6d": 0.015, "Np 5f": 0.58, "Se 4p": 0.44}}, "ground_state": {"method": "r²SCAN+rVV10", "program": "our DFT code", "energy_above_hull_meV_per_atom": 29, "magnetic_order": "ferromagnetic", "kind_of_order_is_decided_in_this_method": false}, "notes_on_the_results": {"notes": ["Part of U 6d lies far down, among the s bands, which pull its lower mark down to −12.1 eV, and can pull its centre too, which comes out at −4.02 eV, so neither is given as a value.", "Part of Np 6d lies far down, among the s bands, which pull its lower mark down to −12.0 eV, and can pull its centre too, which comes out at −3.84 eV, so neither is given as a value.", "Within 1.5 eV of the Fermi level the density of states, per eV and atom and averaged over about 0.1 eV, is highest (2.22) at the upper end of that range. Within 1.5 eV of the Fermi level it is lowest (0.012) at +0.45 eV.", "The remaining notes are on the crystal's structure and ground state.", "The magnetic order is undecided, since the lowest states are too close to rank with confidence.", "Spin–orbit coupling takes the ground state's density of states at the Fermi level from 0.33 to 0.42 per eV per atom."]}, "run_times": {"this_property": ["Our DFT code, r²SCAN+rVV10 single point with density of states (15 atoms, 144 k-points, 700-point k-mesh for the density of states, spin-polarised): 2.8 min on 16 vCPUs (Intel Xeon)."]}}